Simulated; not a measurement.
{"formula": "Ni2MnSn", "space_group": "Fm-3m", "property": "relaxed structure and ground state", "method": {"name": "revPBE+D3", "program": "dft", "in_general": "The crystal is relaxed with density functional theory in a plane-wave PAW code, using revPBE+D3, with spin. That is revPBE, a GGA functional, with the D3(BJ) correction for dispersion forces. DFT starts from a learned potential's guess (PET-MAD or PET-OMat) where that lies near the starting structure, and from the starting structure too where the guess goes far. A few collinear magnetic orders are tried wherever a moment survives, and the relaxation keeps the starting symmetry unless such an order lowers it. All this is at 0 K, for perfectly ordered crystals, without zero-point energy, spin–orbit coupling or a Hubbard U."}, "caution": "Some of these results are doubtful; see the notes after them.", "structure": {"cell": {"a": 5.973}, "sites": [["Ni", "8c", 0.25, 0.25, 0.25], ["Mn", "4a", 0, 0, 0], ["Sn", "4b", 0.5, 0.5, 0.5]], "relaxed_in": "revPBE+D3", "starting_structure": "a measured one from the Crystallography Open Database", "before_relaxation": {"space_group": "Fm-3m", "cell": {"a": 6.06}, "sites": [["Ni", "8c", 0.25, 0.25, 0.25], ["Mn", "4a", 0, 0, 0], ["Sn", "4b", 0.5, 0.5, 0.5]]}}, "values": {"volume_Å3_per_atom": 13.32, "density_g_per_cm3": 9.07, "formation_energy_eV_per_atom": -0.216, "band_gap_eV": 0.0, "magnetic_order": "ferromagnetic", "net_spin_moment_μB_per_formula_unit": 4.04, "largest_atomic_spin_moment_μB": 3.48}, "measured": ["Measured at an unlisted temperature: a = 6.060 Å (Physica Status Solidi, Sectio A: Applied Research 76, K117, 1983; COD 1537755). The relaxed volume is 4.2% smaller."], "notes_on_the_results": {"notes": ["Relaxed Ni₂MnSn: space group Fm-3m, 4 atoms in the primitive cell, 13.32 Å³ per atom, 9.07 g/cm³", "Neighbours: Ni has 4 Sn at 2.59 Å, 4 Mn at 2.59 Å and 6 Ni at 2.99 Å. Mn has 8 Ni at 2.59 Å and 6 Sn at 2.99 Å. Sn has 8 Ni at 2.59 Å and 6 Mn at 2.99 Å.", "Formation energy: −0.216 eV per atom, from ferromagnetic fcc Ni (space group Fm-3m), antiferromagnetic γ-Mn (space group I4/mmm, not its usual form) and white Sn (space group I4_1/amd; revPBE+D3 puts this form 96 meV per atom lower than grey Sn).", "D3's coefficients for Ni aren't steady in this crystal. As its lengths go from 85% to 102%, their change moves D3's energy by 11.7 meV per atom, by the program s-dftd3. In our tests of HSE06+D3, crystals in which it moved by over 8 meV per atom typically came out 2% larger in volume than in r²SCAN+rVV10, and others 3% smaller. So this cell and its energy may be false.", "Magnetism: ferromagnetic, with a net moment of 4.04 μB per formula unit (μ₀M = 0.884 T). The moments within atomic spheres, whose radii are about 0.4 of each atom's shortest bond and so grow with it, are Ni 0.25, Mn 3.48 μB.", "This is the lowest state found from five collinear starts. On the structure relaxed from parallel spins, rougher runs with fewer k-points give the states these energies in meV per Mn, by the share of Mn–Mn pairs that are opposed: parallel, 0; 1/4 at 4.22 Å and half at 5.97 Å, +50; 2/3 at 4.22 Å and 1/3 at 5.97 Å, +69; half at 4.22 Å and all at 5.97 Å, +71. With each relaxed and with the full k-points, the best other state of short period lies 66 meV per Mn higher. An order that turns over less often, as with two layers up and two down, or unevenly, as with one spin in four, lies closer to parallel spins, at +50 meV per Mn in the rougher runs, but isn't counted as the best other state. The list leaves out further states, from +91 up.", "Band gap (revPBE+D3): none, so it is a metal. The density of states at the Fermi level, averaged over about 0.1 eV, is 0.62 per eV per atom. Its spin polarisation is 27%, in favour of the minority spin."], "on_the_method": {"caveats": ["D3's coefficients for Ni aren't steady in this crystal. As its lengths go from 85% to 102%, their change moves D3's energy by 11.7 meV per atom, by the program s-dftd3. In our tests of HSE06+D3, crystals in which it moved by over 8 meV per atom typically came out 2% larger in volume than in r²SCAN+rVV10, and others 3% smaller. So this cell and its energy may be false.", "D3's coefficients change steeply with this crystal's size, which may have given it a false cell, energy, modulus or magnetic order."]}}, "run_times": {"this_calculation": ["revPBE+D3 single point, 9 runs (spin-polarised): from 3 s (4 atoms, 6×6×6 k-mesh) to 14 s (16 atoms, 216 k-points, light settings) on 4 vCPUs (AMD EPYC), summing to 63 s.", "revPBE+D3 relaxation, 2 runs (4 atoms, spin-polarised): 4 s (9×9×9 k-mesh, 5 steps) and 10 s (16×16×16 k-mesh, 4 steps) on 4 vCPUs (AMD EPYC).", "revPBE+D3 relaxation (8 atoms, 392 k-points, spin-polarised, 5 steps): 5 s on 16 vCPUs (AMD EPYC).", "revPBE+D3 single point with band energies (4 atoms, 16×16×16 k-mesh, bands at 145 k-points, spin-polarised): 6 s on 4 vCPUs (AMD EPYC).", "s-dftd3, D3 dispersion energies at several volumes (4 atoms): 1 s on 4 vCPUs (AMD EPYC).", "Together these used 6.9 vCPU-minutes."]}}